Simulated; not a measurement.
{"formula": "MgO", "space_group": "Ibam", "property": "spin–orbit splittings at the band edges", "method": {"name": "r²SCAN with spin–orbit coupling", "program": "dft", "known_error": "In our tests on 11 semiconductors with no atom heavier than tellurium, r²SCAN's split-off energies were typically 5% under the measured ones (in Carrier and Wei, arXiv:cond-mat/0403409), while its gaps are usually too narrow, and its spin splittings have had only one test against measurement (Sakano et al., arXiv:1205.3005)."}, "notes": ["The bands, and so the gap, were made self-consistent with spin–orbit coupling, with no atom moved.", "The crystal has an inversion, which with time reversal keeps every level twofold, so no band's spins are split.", "The remaining notes are on the crystal's structure and ground state.", "The gap in r²SCAN is typically 20 to 30% too narrow, by our tests."], "values": {"r²SCAN_gap_without_the_coupling_eV": 3.75, "r²SCAN_gap_with_the_coupling_eV": 3.75, "valence_top_at": "Γ", "conduction_bottom_at": "Γ", "valence_spin_splitting_meV": 0, "valence_spin_splitting_coefficient_α_eV_Å": 0, "conduction_spin_splitting_meV": 0, "conduction_spin_splitting_coefficient_α_eV_Å": 0}, "measured": ["Measured on MgO (Fm-3m): band gap 7.83 eV.", "Measured on MgO (rocksalt, Fm-3m): band gap 7.5 eV (direct)."], "structure": {"cell": {"a": 6.121, "b": 14.406, "c": 4.159}, "sites": [["Mg", "8j", 0.1642, 0.1899, 0], ["Mg", "8j", 0.1662, 0.4293, 0], ["O", "8j", 0.1649, 0.8099, 0], ["O", "8j", 0.1703, 0.5706, 0]], "relaxed_in": "r²SCAN", "starting_structure": "a calculated one from the Alexandria database"}, "ground_state": {"method": "r²SCAN", "program": "dft", "energy_above_hull_meV_per_atom": 105, "magnetic_order": "none"}, "notes_on_the_results": {"notes": ["Without the coupling, neither edge is a threefold level that lies clear of the other bands, so no split-off energy is given.", "The remaining notes are on the crystal's structure and ground state.", "The crystal lies 105 meV per atom above another structure of this formula, a measured one (COD 9006768) in space group Fm-3m."]}, "run_times": {"this_property": ["r²SCAN+SOC single point with band energies (16 atoms, 48 k-points, with a search for the band edges over many further k-points): 11 s on 16 vCPUs (AMD EPYC)."]}}